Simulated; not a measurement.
{"formula": "Lu2ZrO5", "space_group": "Cmcm", "property": "point defect", "of": {"defect": "Hf on Lu's site"}, "method": {"name": "r²SCAN supercell at one k-point, searched from several starting structures in PBEsol, relaxed in VASP, given its energies by single points in our DFT code, corrected for its size, and set against HSE06's band edges", "program": "VASP 6.6.1 for the supercells' structures, with our DFT code for their energies, our DFT code for the band edges and the permittivity, and pydefect 0.10.1 for the correction", "known_error": "Twenty donors' levels were 0.15 eV from measured ones on average, but the seven deeper than 0.1 eV were 0.4 off and the worst 1.4; formation energies were 0.5 eV off for Schottky and Frenkel pairs, nearly all in halides, and a like calculation of neutral oxygen vacancies was 0.8 eV off. All those tests but the oxygen vacancies' had VASP's energies for the supercells, and not our DFT code's. The cells weren't relaxed again in our DFT code, which would usually change the energies only slightly. A capture's relaxation and emission peak are more sensitive to that."}, "notes": ["Charges from +1 to −3 were calculated, in a supercell of 80 atoms whose images lie 10.8 Å apart. There, at one mean-value k-point, away from Γ, VASP relaxed 21 defect structures with PBEsol, and then, with r²SCAN, the best at each charge that the defect held. A relaxation stops, often at its first step in the second functional, once it is predicted to gain under 4 meV more in the first or 8 meV in the second, and that gain is counted. One that runs out of steps may have up to 50 meV left. The size correction (after Kumagai and Oba) uses a static permittivity of 9.3 to 15.4 by axis.", "Where Hf has a partly filled d or f shell, its levels are less sure, since r²SCAN misplaces such a shell.", "Each charge's spin was chosen at a k-point that splits degenerate levels, and in PBEsol unless another came close there, so a higher one may be the true one. Only the nearest neighbours are listed, so longer bonds may be left out. HSE06 often makes so wide a gap too narrow, by a few tenths of an eV or, in the widest, by over 2 eV, so levels may lie further from one edge or both than is given, and one just inside the true gap may be missed. The edges' error also passes into the formation energies of charged states, and of those with a shallow or localised carrier.", "Spin–orbit coupling is left out, though it is strong in the 5d shell of Hf, so any level or spin that involves that shell is less sure.", "The remaining notes are on the crystal's structure and ground state.", "The gap in r²SCAN is typically 20 to 30% too narrow, by our tests."], "caution": "Some of these results are doubtful; see the notes after them.", "structure": {"cell": {"a": 4.059, "b": 10.937, "c": 10.772}, "sites": [["Lu", "8f", 0, 0.1397, 0.0641], ["Zr", "4c", 0, 0.8201, 0.25], ["O", "4c", 0, 0.2556, 0.25], ["O", "8f", 0, 0.0481, 0.6182], ["O", "8f", 0, 0.2948, 0.5828]], "relaxed_in": "r²SCAN", "starting_structure": "a calculated one, made by putting other elements into a structure from the Materials Project or the Crystallography Open Database and relaxing it with the learned potential PET-OMat"}, "values": {"host_band_gap_eV": 5.8, "stable_charges": null, "transition_levels": [{"charges": "+1/0", "above_valence_band_eV": 5.09, "below_conduction_band_eV": 0.71, "kind": "electron localised at the defect"}, {"charges": "0/-1", "above_valence_band_eV": null, "below_conduction_band_eV": null}], "formation_energy_with_fermi_level_at_valence_band_top_eV": {"+1": -4.18, "0": 0.91, "-1": null}, "formation_energy_with_fermi_level_in_mid_gap_eV": -1.28, "growth_for_these_energies": {"favours_the_defect": "most", "chemical_potentials_from_elements_at_0_K_eV": {"Hf": -0.48, "Lu": -1.35}, "in_equilibrium_with": ["the phases into which the crystal would decompose, in its place", "solid Lu₂O₃ from the Materials Project", "solid Lu₄Zr₃O₁₂ from the Materials Project", "solid ZrO (structure by analogy)", "solid Lu₄Hf₃O₁₂ (structure by analogy)"]}, "unpaired_electrons": {"+1": 0, "0": 1, "-1": 0}, "capture_of_a_carrier": {"charge_before": 0, "captures": "hole", "zero_phonon_line_eV": 5.09, "relaxation_energy_eV": 0.97, "mean_phonon_energy_meV": 74, "huang_rhys_factor": 13.1, "classical_barrier_to_nonradiative_capture_eV": 4.36, "emission_peak_if_radiative_eV": 4.12, "emission_width_at_300_K_eV": 0.67}}, "ground_state": {"method": "r²SCAN", "program": "our DFT code", "energy_above_hull_meV_per_atom": 37, "magnetic_order": "none"}, "notes_on_the_results": {"notes": ["Aligned by the mean electrostatic potential, HSE06's valence-band top lies 0.92 eV below r²SCAN's, and its conduction-band bottom 0.33 eV above r²SCAN's, whose gap is 4.55 eV with the supercell's settings. Unless it is said below, a deep level stays put while those edges move, so its depth changes by that edge's shift.", "The formation energies and levels are from single points in our DFT code with r²SCAN, at the same k-point, on the structures that VASP relaxed: the perfect cell's and the defect's at charges of +1, 0, −1, −2 and −3, and also as the trapped electron distorts it. The elements' energies are our DFT code's too, as the chemical potentials are. The structures, the spins, the orbitals that decide which states count and the relaxation that follows a capture are VASP's. So are r²SCAN's own gap and band edges above, and the energy by which the perfect crystal traps a carrier, which therefore compares only roughly with the energies here.", "At the level (+1/0) the electron is localised on a single Zr (one with 6 O neighbours). Its energy is taken from the orbital that it fills, in the distorted cell with that orbital empty, since r²SCAN would spread it out, and moves with the conduction-band bottom from r²SCAN to HSE06.", "At a charge of +1, it has 6 O at 2.03 to 2.26 Å, where Lu had 6 O at 2.13 to 2.37 Å. At a charge of −2, with one unpaired electron and 69% of the atoms' spin on two Zr and one Hf, it has 6 O at 2.04 to 2.27 Å, where Lu had 6 O at 2.13 to 2.37 Å, and one O atom has moved 0.8 Å off its site. At a charge of 0 the defect has the localised electron. 79% of its orbital is on one Zr. The Zr's 6 bonds to O, of 2.01 to 2.18 Å, lengthen by between 0.02 and 0.12 Å.", "At a charge of −1 it or the atoms near it can rearrange, but the best such structure that was found misses being stable by 0.25 eV where it comes nearest: it has 6 O at 2.03 to 2.26 Å, where Lu had 6 O at 2.13 to 2.37 Å.", "These energies put the crystal 37 meV per atom above its competing phases of other formulas, so it is taken as level with them, which narrows the chemical potentials' range or fixes them.", "At a charge of 0 the defect can capture a hole from the valence-band top, which frees 5.09 eV. The atoms then move, by 1.5 amu^½ Å in mass-weighted distance, and give 0.97 eV to phonons, so the emission peaks at 4.12 eV. Of that relaxation, 0.31 eV is the correction for the cell's size, mostly for the ions' polarisation beyond it. The motion and its forces are only those within the cell. By the forces that set off that motion, the phonons' mean energy is 74 meV, and so the Huang–Rhys factor is 13. That makes the band 0.63 eV wide at half its height in the cold, and 0.67 eV at 300 K. The two states' parabolas cross 4.4 eV up, which is the classical barrier to capture without light. Any error in HSE06's gap passes into these energies. Stiff modes rule the phonons' mean energy, so the Huang–Rhys factor is a lower bound. This isn't the light of a transition within Hf's own d or f shells, which wasn't calculated. In our tests in GaN, this method's emission peaks were 0.15 to 0.9 eV too low.", "At a charge of −2, but for the move of the conduction-band bottom to HSE06's, electrons are bound hardly more deeply than in the perfect crystal, if at all, and may lie on the host. So that charge isn't counted. The closed shell at a charge of −1 came out unstable beside a stable open one, from whose structure it wasn't started. So a lower form or spin of it may have been missed, and its energy and levels aren't settled. By this method an electron also traps itself in the perfect crystal, by 0.21 eV, so no more than the rest of its depth binds it to the defect. Whether a charge more negative than −1 is stable isn't known, since that turns on an energy that this method can't give.", "These numbers aren't settled, and are only for information. The charges that came out stable are +1, 0 and −2. With the Fermi level at the valence-band top, the formation energy came out at 6.68 eV at a charge of −1, 11.96 eV at −2 and 17.81 eV at −3. Counted from the valence-band top, the runs put the level (0/−2) at 5.53 eV.", "O₂ is taken as no richer than at 1000 K and 1 bar, and all else is at 0 K. With the Fermi level less than 4.18 eV above the valence-band top its energy is below zero, so it would form until it had pushed the Fermi level back."]}, "run_times": {"this_property": ["Our DFT code, r²SCAN single point, 8 runs: from 6 s (16 atoms, 48 k-points) to 1.9 min (80 atoms, 1 k-point, spin-polarised) on 4 vCPUs, summing to 7.4 min.", "Our DFT code, HSE06 single point with band energies (16 atoms, 24 k-points, bands at 3 k-points): 78 s on 16 vCPUs (AMD EPYC).", "Our DFT code, r²SCAN single point with band energies (16 atoms, 96 k-points, bands at 4 k-points): 17 s on 4 vCPUs (AMD EPYC).", "Our DFT code, r²SCAN DFPT Γ-point phonons, permittivity and Born charges with their ground state (16 atoms, 48 k-points, further k-points of its own for the field's response): 3.4 min on 4 vCPUs (Intel Xeon Platinum 8488C).", "pydefect, finite-size charge corrections, 31 runs: 2 to 4 s each on 4 vCPUs (AMD EPYC), summing to 83 s.", "Our DFT code, r²SCAN single point with band energies (16 atoms, 96 k-points, bands at 15 k-points): 32 s on 4 vCPUs (Intel Xeon).", "Its runs, timed or not, include those on the perfect crystal, and any on an element, but not those behind its hull of competing phases."]}}